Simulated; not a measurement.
{"film": "amorphous In–Ga–Zn oxide (In:Ga:Zn = 1:3:2)", "defect": "an oxygen vacancy", "series": "Oxygen vacancies in amorphous In–Ga–Zn oxide (In:Ga:Zn = 1:3:2), from site to site", "method": "Plane-wave PAW DFT in our DFT code, at the one k-point (¼, ¼, ¼) and at the film's own fixed lattice. r²SCAN found the structures, with the middle of a smooth cutoff at 330 eV in the searches and then at 540 eV. HSE06, DD-PBE0 and HISS are single points at those structures, at 510 eV. DD-PBE0 has 1/ε∞ = 0.294 of exact exchange, by the film's calculated ε∞, and HISS is a double range-separated hybrid. An even number of electrons was relaxed without spin, and then tested for a lower magnetic state in r²SCAN, but in the hybrids only at saddles with a narrow gap. \"HSE06, relaxed\" is no single point, but has each structure converged again in HSE06. At each charge DFT relaxed starting structures about the site, and for a full shell that stayed there a learned potential proposed more. The lowest form at the site was taken, which needn't be the lowest in the cell. Where hops were searched, it then settled, step by step, into any lower minimum that it reaches with its electrons kept, either over less than 0.2 eV or, if that minimum is no hop away, by a way no higher than its lowest hop. Values are for the settled form unless they say otherwise. A vacancy lies at that O site of the perfect film which is left over when all O are matched to those by the least movement, so it can move while trapped electrons stay on some of the same metals. An ionised one often settles at another site, and its main level then includes that move. Annealing, which wasn't done, would let an ionised one find lower sites and the glass close up further about it, and so raise its levels. A formation energy has the Fermi level at the conduction edge, counts O from ½O₂ and H from ½H₂ at rest, and has Kumagai and Oba's correction for a charge's images. A level (q/q′) is the Fermi level at which those charges tie. Levels are counted from the same method's conduction edge in the perfect cell, with its atoms at rest, so a negative one is in the gap and a positive one in the band. That edge is at Γ, from a 2×2×2 mesh. Electrons that spread over more than a quarter of the atoms are the band's, and give no value. Atoms' shares and charges, lengths and harmonic wavenumbers are r²SCAN's. A free energy adds the ideal gas and three modes for each atom that comes or goes, and no other change in the film's vibrations or edges. To see whether the glass itself had relaxed, each full shell's form was undone, with any missing O put back in the best of up to 25 holes. A form one hop away wasn't, and may include such a gain. It's the end of one of the lowest few hops, and others may end lower. In, Ga and Zn count as bonded to O within 2.65, 2.35 and 2.5 Å, and to H within 2.45, 2.2 and 2.25. A bond to O is broken or made if it passes that by 0.15 Å on both sides. Coordinates are in Å from the O, the vacant site, the H or the middle of two H.", "film's_making": "The film is modelled by 8 cubic, periodic and stoichiometric cells of 168 atoms, with no surface and no hydrogen of their own. A learned potential cooled each from a melt, at 10 K/ps from 1,900 to 700 K, at no pressure. r²SCAN relaxed the cells to zero pressure, though a cube keeps a shear stress of about 1 GPa, and aged them: it put a vacancy (neutral, and +2) or a proton at each O, or a hydride beside each metal atom, relaxed, undid that and relaxed again, and kept any form that was over 0.04 eV lower with no O–O or metal–metal bond. A wider search can still find lower ones. A sputtered or ALD film isn't made so, and its structure may differ.", "known_errors": "At 34 sites r²SCAN's search was repeated with twice the effort and another seed. Of their 60 forms, 49 kept their energy within 0.05 eV. Seven came out lower, by up to 0.4 eV (about 30% of r²SCAN's gap), and four higher, by up to 0.75. Forms in five compositions were relaxed again in cells eight times as large, in r²SCAN at the lower cutoff and with no new search. Some bare vacancies then gave their electrons to the band, and fell by 0.4 to 1.5 eV (30% of r²SCAN's gap or more), so the small cell can hold forms that a film wouldn't. They were all three neutral ones whose filled level lay within 0.3 eV of the conduction edge, three of 13 from there to 0.7, and seven of nine at +1 within 0.6, but none of 13 deeper forms. With electrons kept at the defect, 39 levels moved by 0.05 eV (root mean square; 4% of that gap), and 81 formation energies by 0.06, but 20 others, in which more than five atoms move over 0.5 Å, by 0.18 (15%). At the same structures, 16 r²SCAN levels differed in VASP by 0.04 eV, and 40 formation energies by 0.07 (root mean squares; 3 and 5% of the gap). From each method's conduction edge, 29 levels lay on average 0.57 eV higher in r²SCAN than in the RPA with G₀W₀'s edge, and 0.40 higher in HSE06 (19 and 14% of G₀W₀'s gap). DD-PBE0's and HISS's differed from the RPA's by 2 and 5% of it (root mean squares), though their gaps are 17% wider. Where the ionised vacancy barely stays at its site, how far it settles depends on the search. ", "lab_check": "We found no measured thermodynamic level or formation energy of this defect in an amorphous film, so those and their trends with composition are unchecked. In crystalline ZnO, each method makes the vacancy deep, with no stable +1 charge, as is observed. Its filled level's depth there was 32% (1.0 eV) less than its absorption peak's energy in HSE06, which misses our bar of 0.8 eV, and 9 to 11% less in DD-PBE0 and HISS. With no bar set, 53 neutral vacancies' filled levels in amorphous InGaZnO₄ were compared with the mean optical depths of states in two sorts of transistor, which were put down to vacancies only by comparison with DFT. On average HSE06's were 17 and 31% too shallow, DD-PBE0's 36 and 13% too deep, and HISS's within 15%. HSE06's gap of amorphous InGaZnO₄ is 21% under measured ones, and DD-PBE0's and HISS's are 8 to 9% over.", "cell": {"atoms": "In12 Ga36 Zn24 O96", "side_Å": 12.93, "film's_density_g/cm³": 5.48}, "site": "cell 7, site 155 (Ga3Zn), an O that was chosen at random, apart from its cell's others", "that_O_in_the_perfect_film": {"its_metals_(and_how_many_O_each_has)": "Ga at 1.88 Å (5 O), Ga at 2.04 Å (5 O), Ga at 2.07 Å (5 O), Zn at 2.21 Å (5 O)", "Bader_charge_e": -1.34, "electron's_potential_energy_over_the_mean_at_O_eV": 0.2, "atoms_within_3.5_Å_xyz": "O 0.00 0.00 0.00; Ga -0.57 1.55 -0.89; Ga -0.47 -1.92 -0.51; Ga -1.35 -0.10 1.57; Zn 2.06 -0.06 -0.78; O -2.00 1.46 0.63; O 1.38 1.73 -1.43; O -1.74 -1.77 0.88; O 1.37 -2.12 -0.87; O 0.10 -0.39 2.76; O -1.49 -1.46 -2.01; O 2.59 -0.77 1.05; Ga 1.77 0.50 2.25; O -1.24 1.66 -2.60; O -0.36 3.34 -0.28; Zn 1.63 3.05 0.03"}, "cell's_gap_eV": {"r²SCAN": 1.64, "HSE06": 2.83, "DD-PBE0": 3.98, "HISS": 3.75, "HSE06, relaxed": 2.88}, "calculated_static_permittivity_in_the_correction": 11.3, "charges": [{"charge": "+2", "starting_structures": "27, of which 1 went to another place or bonding", "has_settled_at_another_O_site": {"its_metals_(and_how_many_O_each_has)": "Zn at 1.98 Å (4 O), Zn at 2.02 Å (5 O), Ga at 2.03 Å (5 O), In at 2.07 Å (4 O)", "Bader_charge_e": -1.3, "electron's_potential_energy_over_the_mean_at_O_eV": 0.02}, "from_the_chosen_site_Å": 2.63, "film's_change": {"furthest_move": "O by 2.28 Å", "move_over_0.5_Å": "8 O, 2 In and 1 Zn", "bonds_broken": "4 In–O and 3 Zn–O", "bonds_made": "5 In–O, 1 Ga–O and 1 Zn–O"}, "atoms_within_3.5_Å_xyz": "Zn 0.78 -1.81 0.72; O -1.13 -1.62 1.10; Zn 0.00 1.27 1.88; Ga -2.27 -0.30 0.59; O -1.65 1.41 0.99; O 1.28 -0.08 2.17; O 2.19 -1.49 -0.50; O -0.60 -0.62 -2.67; In -0.32 1.43 -2.51; O -0.43 2.89 -1.03; Zn 2.90 0.19 -1.17; O -3.15 -0.31 -0.97; O 1.85 1.24 -2.47", "formation_energy_eV": {"r²SCAN": 3.27, "HSE06": 3.66, "DD-PBE0": 4.69, "HISS": 4.68, "HSE06, relaxed": 3.71}, "of_which_the_images'_correction_in_r²SCAN_eV": 0.4, "formation_energy_at_the_chosen_site,_before_it_settles_eV": {"r²SCAN": 3.79, "HSE06": 4.06, "DD-PBE0": 5.05, "HISS": 4.95, "HSE06, relaxed": 4.1}}, {"charge": "+1", "starting_structures": "3, of which 3 gave electrons to the conduction band", "no_form": "r²SCAN found none here, and the hybrids weren't tried."}, {"charge": "0", "starting_structures": "72, of which 48 gave electrons to the conduction band and 9 went to another place or bonding", "trapped_electrons": {"of_the_highest_filled_level": "In with 3 O has 22% (and gains 0.82 e), Zn with 3 O has 8% (and gains 0.18 e)", "closest_of_those_metals": "In–Zn at 2.80 Å, against 3.21 in the perfect film"}, "has_settled_at_another_O_site": {"its_metals_(and_how_many_O_each_has)": "Ga at 1.94 Å (5 O), Zn at 2.02 Å (4 O), In at 2.08 Å (4 O), Ga at 2.09 Å (5 O)", "Bader_charge_e": -1.31, "electron's_potential_energy_over_the_mean_at_O_eV": -0.63}, "from_the_chosen_site_Å": 2.56, "film's_change": {"furthest_move": "O by 2.28 Å", "move_over_0.5_Å": "1 O and 1 In", "bonds_broken": "1 In–O and 1 Zn–O", "bonds_made": "1 Ga–O and 2 Zn–O"}, "atoms_within_3.5_Å_xyz": "In -1.56 -0.19 -0.04; Ga 0.63 -1.65 1.01; Zn 0.08 2.02 0.39; Ga 1.50 0.07 -1.67; O 1.75 -1.34 -0.54; O 1.55 1.76 -0.89; O -0.43 -1.32 2.54; O -2.63 0.64 1.60; O -2.70 0.71 -1.52; O 0.28 -3.33 0.33; O 0.76 0.18 -3.31; O -2.75 -2.01 0.18; O -1.47 3.11 0.11", "trapped_electrons'_Kohn–Sham_level_eV": {"r²SCAN": -1.07, "HSE06": -1.74, "DD-PBE0": -2.74, "HISS": -2.3, "HSE06, relaxed": -1.75}, "formation_energy_eV": {"r²SCAN": 3.44, "HSE06": 3.28, "DD-PBE0": 3.38, "HISS": 3.71, "HSE06, relaxed": 3.28}}], "level_(+2/0)_from_the_conduction_edge_eV": {"r²SCAN": 0.09, "HSE06": -0.19, "DD-PBE0": -0.65, "HISS": -0.49, "HSE06, relaxed": -0.21}, "stable_charge_at_the_conduction_edge,_before_any_hop": {"r²SCAN": "+2", "HSE06": "0", "DD-PBE0": "0", "HISS": "0", "HSE06, relaxed": "0"}, "those_methods_agree_on_it": false, "notes": ["At charge +2, it settled further once its search was pooled with another in this cell.", "At charge +2, the film doesn't go back once the defect is undone, but in r²SCAN stays 0.45 eV over where it began.", "At charge 0, the first starts gave no form, so further ones moved metals or an O by 1 to 3 Å, and how fast this one arises is unknown.", "At charge 0, a start in which the vacancy went to another site lay 0.2 eV lower in the search."], "note_on_the_runs": "A run of rough relaxations has up to four, with the time of all and the steps of the longest.", "run_times": ["rough r²SCAN relaxations of a search, in our DFT code, 16 runs (167 to 168 atoms): 92 to 557 s each on 8 vCPUs (AMD EPYC, Intel Xeon).", "relaxations with a learned potential, and not DFT, 2 runs (167 atoms): 7 to 9 s each on one shared H100.", "rough r²SCAN relaxations of a search, in our DFT code, 24 runs (167 to 168 atoms): 80 to 2,380 s each on 4 vCPUs (AMD EPYC, AMD EPYC 9755, Intel Xeon).", "r²SCAN relaxation and single point, in our DFT code, 5 runs (167 to 168 atoms): 142 to 307 s each on 8 vCPUs (AMD EPYC, AMD EPYC 9755, Intel Xeon).", "single points in HSE06, DD-PBE0, HISS, with the search for lower states, in our DFT code, 3 runs (167 atoms): 41 to 48 s each on one H100.", "HSE06 relaxation and single point, in our DFT code, 3 runs (167 atoms): 22 to 31 s each on one H100.", "single points in HSE06, DD-PBE0, HISS, with the search for lower states, in our DFT code, 2 runs (167 to 168 atoms): 38 to 43 s each on one H200.", "HSE06 relaxation and single point, in our DFT code, 2 runs (167 to 168 atoms): 24 to 30 s each on one H200.", "the molecule O₂ in each method, in our DFT code (2 atoms): 68 s on one H200.", "r²SCAN force constants by finite differences, in our DFT code (168 atoms): 266 s on 8 vCPUs (AMD EPYC).", "rough r²SCAN relaxations of a search, in our DFT code (168 atoms): 10 s on one H200.", "r²SCAN relaxation and single point, in our DFT code (168 atoms): 14 s on one H200.", "single points in r²SCAN, HSE06, DD-PBE0, HISS, with the search for lower states, in our DFT code (168 atoms): 137 s on one H200.", "single points in HSE06, with the search for lower states, in our DFT code (168 atoms): 41 s on one H200."]}